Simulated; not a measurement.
{"series": "The hop of an interstitial F in crystals with a gap, at the charge -1", "what_changes": "the host", "about": "These values are gathered from the members' own records, and the series may have further members that aren't given here. A pair of members is compared in the methods that have both. The methods disagree on it if two put it in opposite orders, each by more than any stated margin, and it's otherwise too close to tell if one is within that margin. Signs are counted likewise. A percentage is null where the mean size is within the margin. Agreement between methods doesn't show that they're right.", "quantities": [{"quantity": "the migration volume, in Å³", "methods_and_checks": ["Plane-wave PAW DFT, from supercells' stresses, with each method on its own lattice. This kind missed its check against measurements. The main methods missed five measured migration volumes, all small, by 93% of their mean size on average. Only one was in a host with a gap, germanium, where r²SCAN has the right sign but over twice the size. No saddle's anisotropy was checked. A migration volume can depend on the supercell's size, mostly in oxides and Ge. In r²SCAN a larger supercell changed 13 of 77 migration volumes by over 10% and 0.5 Å³, with a median of 19% among those. Ten of them were among the 32 in oxides, and two among the five in Ge."], "members": [{"member": "4H-SiC", "r²SCAN": 4.9, "HSE06": 5.0, "PBEsol": 4.6}, {"member": "SiGe ordered as zinc blende", "r²SCAN": 1.1, "HSE06": 1.1}, {"member": "bixbyite In2O3"}, {"member": "bixbyite Sc2O3"}, {"member": "bixbyite Y2O3", "note": "The atom that moves most is O."}, {"member": "diamond"}, {"member": "germanium"}, {"member": "hexagonal La2O3"}, {"member": "monoclinic HfO2"}, {"member": "orthorhombic Si2N2O"}, {"member": "polar Hf0.5Zr0.5O2 with its cations ordered"}, {"member": "polar orthorhombic HfO2"}, {"member": "quartz-type GeO2"}, {"member": "rhombohedral LaAlO3", "note": "This volume probably depends on the supercell."}, {"member": "rock-salt MgO"}, {"member": "rutile GeO2"}, {"member": "rutile SnO2"}, {"member": "silicon"}, {"member": "wurtzite BeO"}, {"member": "wurtzite GaN", "r²SCAN": 2.4, "HSE06": 2.3}, {"member": "wurtzite ZnO"}, {"member": "zinc-blende AlAs"}, {"member": "zinc-blende BAs", "r²SCAN": 3.5, "HSE06": 3.4}, {"member": "zinc-blende BN", "r²SCAN": 2.0, "HSE06": 1.8}, {"member": "zinc-blende CdTe", "PBEsol": -2.3}, {"member": "zinc-blende GaAs", "r²SCAN": 0.9, "HSE06": 1.0, "PBEsol": 1.0}, {"member": "zinc-blende GaP"}, {"member": "zinc-blende GaSb", "r²SCAN": 0.9, "HSE06": 1.0, "PBEsol": 2.0}, {"member": "zinc-blende ZnS", "r²SCAN": -2.3}, {"member": "zinc-blende ZnSe"}, {"member": "zinc-blende ZnTe", "HSE06": -1.1, "PBEsol": -0.9}, {"member": "zircon-type ZrSiO4"}, {"member": "α-Al2O3"}, {"member": "α-quartz"}, {"member": "β-Ga2O3"}, {"member": "θ-Al2O3"}]}]}